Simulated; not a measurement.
{"formula": "BP", "space_group": "F-43m", "property": "a dopant's or impurity's charge states, levels and formation energy", "of": {"defect": "Mo on B's site"}, "series": ["Guests on B's site in BP (F-43m)", "Mo on B's site in different crystals"], "results": {"r²SCAN": {"method": {"name": "r²SCAN supercell at one k-point, searched from several starting structures in PBEsol, corrected for its size, and set against HSE06's band edges, with the energies of the states that are stable or nearly so from a larger supercell of 128 atoms at four k-points", "program": "VASP 6.6.1 for the supercells and the alignment of the band edges, and our DFT code for the host's permittivities, gap in HSE06 and competing phases, with our own scripts for the search, the relaxations and the size correction", "known_error": "As it's run here, against 33 measured levels of 4d and 5d metals on a site (21 in Si or Ge), this method was 0.18 eV off on average, or 14% of the gap (35% at worst), and mostly too high, where guessing mid-gap is 26% off. Any that it didn't find in the gap (5) count as at its edge. That passed our mark. The tests of the method as it's run here weren't blind: the calculation, and our rules for which values count, were refined after results on those cases had been seen, though nothing was fitted to them. Formation energies were checked only for 8 interstitial 3d metals in Si, and were 0.43 eV (16%) from measured ones on average, and mostly too low.", "formation_energies": "They are VASP's, all lowered by 0.03 eV, which is our DFT code's difference from it on single points at a charge of 0, each with its own elements. That is because VASP's PAW files here are lighter."}, "values": {"host_band_gap_in_HSE06_eV": 1.96, "stable_charges": [1, 0, -1], "transition_levels": [{"charges": "+1/0", "above_valence_band_eV": 0.84, "below_conduction_band_eV": 1.12}, {"charges": "0/-1", "above_valence_band_eV": 1.45, "below_conduction_band_eV": 0.52}], "formation_energy_with_fermi_level_at_valence_band_top_eV": {"+2": 5.13, "+1": 4.61, "0": 5.46, "-1": 6.9}, "formation_energy_with_fermi_level_in_mid_gap_eV": 5.46, "growth_for_these_energies": {"favours_the_defect": "most", "chemical_potentials_from_elements_at_0_K_eV": {"Mo": -0.75, "B": -0.3}, "in_equilibrium_with": ["solid MoP from the Materials Project"]}, "unpaired_electrons": {"+1": 2, "0": 1, "-1": 0}}, "bader_charges": {"method": "Bader's partition of r²SCAN's density in our DFT code, on VASP's structures and spins, in units of e. They are usually much smaller than formal charges.", "by_the_cell's_charge": {"+1": {"guest": 0.84, "atom_that_it_replaces": 0.67, "nearest_neighbours": [{"element": "P", "count": 4, "mean_charge": -0.79, "in_the_perfect_crystal": -0.67}]}, "0": {"guest": 0.67, "atom_that_it_replaces": 0.67, "nearest_neighbours": [{"element": "P", "count": 4, "mean_charge": -0.71, "in_the_perfect_crystal": -0.67}]}, "−1": {"guest": 0.52, "atom_that_it_replaces": 0.67, "nearest_neighbours": [{"element": "P", "count": 4, "mean_charge": -0.63, "in_the_perfect_crystal": -0.67}]}}}, "second_code": {"method": "Our DFT code repeated the stable states in r²SCAN as single points on VASP's structures and spins, with its own PAW files and its own energies of the elements. It then searched each for a lower electronic state, with the spin free and the atoms held. The structures, the band edges, any change in a larger supercell and any hydrogen-like estimate are taken from the first calculation, so those aren't checked.", "levels_above_valence_band": {"(+1/0)": {"VASP_eV": 0.84, "dft_eV": 0.84, "difference_as_percent_of_the_gap": -0.3}, "(0/−1)": {"VASP_eV": 1.45, "dft_eV": 1.43, "difference_as_percent_of_the_gap": -0.9}}, "formation_energy_from_the_elements_in_mid_gap": {"VASP_eV": 5.04, "dft_eV": 5.0, "difference_as_percent": -0.6}, "search_by_charge": {"+1": "It found no state more than 0.05 eV lower.", "0": "It found no state more than 0.05 eV lower.", "−1": "It found no state more than 0.05 eV lower."}}, "g0w0": {"method": "Our DFT code ran G₀W₀ from r²SCAN, without spin–orbit coupling, on the host's own cell, with a k-mesh of 5×5×5, and on the defect's closed shells, with the supercell's 54 sites and one k-point. A closed shell's quasiparticle gives the level with the atoms held, and our own code corrects that for the cell's size, taking its charge as a point. VASP's energy of the relaxation that follows is added where an electron leaves, and subtracted where one arrives. A level that takes several electrons at once is the mean of its steps. These levels weren't converged in the cell's size or checked against measurements, and a d or f level can depend strongly on the functional from which G₀W₀ starts.", "host's_gap_eV": 2.15, "levels": {"(0/−1)": {"r²SCAN's_level_as_percent_of_HSE06's_gap": 74, "G₀W₀'s_level_above_its_valence_band_eV": 1.61, "as_percent_of_its_gap": 75, "steps": [{"from_charge": -1, "to_charge": 0, "G₀W₀'s_level_with_the_atoms_held_eV": 1.73, "r²SCAN's_relaxation_energy_eV": 0.13, "change_in_a_larger_supercell_eV": -0.24}]}}}}, "HSE06": {"method": {"name": "HSE06 supercell at one k-point, with the atoms relaxed from where r²SCAN left them after a search in PBEsol, and corrected for its size, with r²SCAN's changes of energy in a larger supercell of 128 atoms at four k-points", "program": "Our DFT code, after the semilocal runs in VASP 6.6.1, with our own scripts for the search, the relaxations and the size correction", "known_error": "As it's run here, against 33 measured levels of 4d and 5d metals on a site (21 in Si or Ge), this method was 0.12 eV off on average, or 10% of the gap (32% at worst), and mostly too high, where guessing mid-gap is 26% off. Any that it didn't find in the gap (6) count as at its edge. That passed our mark. The tests of the method as it's run here weren't blind: the calculation, and our rules for which values count, were refined after results on those cases had been seen, though nothing was fitted to them."}, "values": {"host_band_gap_eV": 1.96, "stable_charges": [1, 0, -1], "transition_levels": [{"charges": "+1/0", "above_valence_band_eV": 0.75, "below_conduction_band_eV": 1.21}, {"charges": "0/-1", "above_valence_band_eV": 1.41, "below_conduction_band_eV": 0.55}]}}, "DD-RSH-CAM": {"method": {"name": "DD-RSH-CAM supercell at one k-point, with the atoms relaxed from where r²SCAN left them after a search in PBEsol, and corrected for its size, with r²SCAN's changes of energy in a larger supercell of 128 atoms at four k-points", "program": "Our DFT code, after the semilocal runs in VASP 6.6.1, with our own scripts for the search, the relaxations and the size correction", "known_error": "As it's run here, against 31 measured levels of 4d and 5d metals on a site (21 in Si or Ge), this method was 0.17 eV off on average, or 13% of the gap (32% at worst), and mostly too high, where guessing mid-gap is 25% off. Any that it didn't find in the gap (6) count as at its edge. That passed our mark. It gave no value for 2 more. The tests of the method as it's run here weren't blind: the calculation, and our rules for which values count, were refined after results on those cases had been seen, though nothing was fitted to them."}, "values": {"host_band_gap_eV": 1.95, "stable_charges": [1, 0, -1], "transition_levels": [{"charges": "+1/0", "above_valence_band_eV": 0.8, "below_conduction_band_eV": 1.15}, {"charges": "0/-1", "above_valence_band_eV": 1.4, "below_conduction_band_eV": 0.55}]}}}, "formation_energy_from_the_elements_in_mid_gap": {"about": "The guest comes from its element at 0 K, and any atom that it replaces returns to its own, so no compound limits their chemical potentials. The Fermi level is in the middle of HSE06's gap, and each method has its own lowest charge there. The elements have r²SCAN's structures and magnetic orders in each method, but for weak moments and moves worth under 0.05 eV, and any change that r²SCAN found in a larger supercell is added in each. Unless it's noted otherwise, the r²SCAN and rev-vdW-DF2 values are VASP's, shifted by our DFT code's difference from it on single points in r²SCAN. The HSE06 value comes from the same code and supercells as its levels, with no dispersion forces. The rev-vdW-DF2 value comes from single points in VASP on r²SCAN's structures and spins, at each charge within 0.5 eV of the lowest in r²SCAN. HSE06's and rev-vdW-DF2's formation energies haven't been checked against measurements. HSE06's value rests on elemental Mo, and a hybrid is poorly suited to a metal with partly filled d bands.", "r²SCAN": {"program": "VASP, shifted towards our DFT code", "charge": 0, "energy_eV": 5.0}, "HSE06": {"program": "our DFT code", "charge": 0, "energy_eV": 4.98, "by_charge_with_fermi_level_at_valence_band_top_eV": {"+1": 4.23, "0": 4.98, "−1": 6.39}}, "rev-vdW-DF2": {"program": "VASP, shifted towards our DFT code", "charge": 0, "energy_eV": 5.14}, "agreement": {"on_the_sign": "they agree", "spread_eV": 0.16, "spread_as_percent_of_the_mean_size": 3}}, "explaining_quantities": {"about": "These are for the first supercell, and the charges that came out stable, except those whose energy is only an estimate. Each functional relaxes from the last one's structure, and stops once it's predicted to gain under 8 meV more (16 in r²SCAN, after its first step), so distances may be a few hundredths of an Å off its own minimum, or still the last one's. One k-point can split bonds that should be equal, by as much as 6% for a soft centre in a narrow gap, and so a splitting of that size doesn't show a real distortion. A guest's move off its site may be false too. Orbitals are Kohn–Sham ones at the supercell's one k-point, which misses the band edges, and count from that functional's own valence-band top with no correction for the cell's charge, so they aren't transition levels. The nearest atoms needn't all be bonded.", "host_band_edges_on_r²SCAN's_structure_with_the_mean_potentials_aligned": {"r²SCAN": {"valence_band_top_eV": 0.0, "conduction_band_bottom_eV": 1.44}, "HSE06": {"valence_band_top_eV": -0.38, "conduction_band_bottom_eV": 1.58}}, "host_static_permittivity_in_r²SCAN_principal_values": [8.8, 8.8, 8.8], "r²SCAN": {"moments_and_shares": "within VASP's atomic spheres", "nearest_atoms_of_the_replaced_atom_Å": {"P": [1.96, 1.96, 1.97, 1.97]}, "by_charge": {"+1": {"no_atom_moved_in_this_functional": true, "nearest_atoms_Å": {"P": [2.22, 2.22, 2.28, 2.28]}, "largest_move_of_a_host_atom_Å": 0.37, "the_cell's_moment_μB": 2, "moment_on_the_guest_μB": 1.56, "highest_filled_orbital": {"eV": -0.46, "percent_on_the_guest": 13}, "lowest_empty_orbital": {"eV": 0.93, "percent_on_the_guest": 79}}, "0": {"no_atom_moved_in_this_functional": true, "nearest_atoms_Å": {"P": [2.2, 2.2, 2.24, 2.24]}, "largest_move_of_a_host_atom_Å": 0.31, "the_cell's_moment_μB": 1, "moment_on_the_guest_μB": 0.77, "highest_filled_orbital": {"eV": 0.71, "percent_on_the_guest": 79}, "lowest_empty_orbital": {"eV": 1.3, "percent_on_the_guest": 74}}, "-1": {"no_atom_moved_in_this_functional": true, "nearest_atoms_Å": {"P": [2.18, 2.18, 2.21, 2.21]}, "guest_off_its_site_Å": 0.0, "largest_move_of_a_host_atom_Å": 0.24, "the_cell's_moment_μB": 0, "highest_filled_orbital": {"eV": 0.96, "percent_on_the_guest": 76}, "lowest_empty_orbital": {"eV": 2.07, "percent_on_the_guest": 28}}}}, "HSE06": {"moments_and_shares": "Hirshfeld's and Voronoi's, in our DFT code", "nearest_atoms_of_the_replaced_atom_Å": {"P": [1.96, 1.96, 1.97, 1.97]}, "by_charge": {"+1": {"no_atom_moved_in_this_functional": true, "nearest_atoms_Å": {"P": [2.22, 2.22, 2.28, 2.28]}, "largest_move_of_a_host_atom_Å": 0.37, "the_cell's_moment_μB": 2, "moment_on_the_guest_μB": 1.49, "highest_filled_orbital": {"eV": -0.53, "percent_on_the_guest": 8}, "lowest_empty_orbital": {"eV": 1.63, "percent_on_the_guest": 50}}, "0": {"no_atom_moved_in_this_functional": true, "nearest_atoms_Å": {"P": [2.2, 2.2, 2.24, 2.24]}, "largest_move_of_a_host_atom_Å": 0.31, "the_cell's_moment_μB": 1, "moment_on_the_guest_μB": 0.72, "highest_filled_orbital": {"eV": 0.54, "percent_on_the_guest": 54}, "lowest_empty_orbital": {"eV": 2.02, "percent_on_the_guest": 43}}, "-1": {"nearest_atoms_Å": {"P": [2.17, 2.17, 2.2, 2.21]}, "guest_off_its_site_Å": 0.02, "largest_move_of_a_host_atom_Å": 0.23, "the_cell's_moment_μB": 0, "highest_filled_orbital": {"eV": 0.85, "percent_on_the_guest": 51}, "lowest_empty_orbital": {"eV": 2.64, "percent_on_the_guest": 7}}}}, "DD-RSH-CAM": {"moments_and_shares": "Hirshfeld's and Voronoi's, in our DFT code", "nearest_atoms_of_the_replaced_atom_Å": {"P": [1.96, 1.96, 1.97, 1.97]}, "by_charge": {"+1": {"no_atom_moved_in_this_functional": true, "nearest_atoms_Å": {"P": [2.22, 2.22, 2.28, 2.28]}, "largest_move_of_a_host_atom_Å": 0.37, "the_cell's_moment_μB": 2, "moment_on_the_guest_μB": 1.52, "highest_filled_orbital": {"eV": -0.51, "percent_on_the_guest": 8}, "lowest_empty_orbital": {"eV": 1.72, "percent_on_the_guest": 48}}, "0": {"no_atom_moved_in_this_functional": true, "nearest_atoms_Å": {"P": [2.2, 2.2, 2.24, 2.24]}, "largest_move_of_a_host_atom_Å": 0.31, "the_cell's_moment_μB": 1, "moment_on_the_guest_μB": 0.73, "highest_filled_orbital": {"eV": 0.53, "percent_on_the_guest": 54}, "lowest_empty_orbital": {"eV": 2.06, "percent_on_the_guest": 41}}, "-1": {"nearest_atoms_Å": {"P": [2.17, 2.17, 2.2, 2.2]}, "guest_off_its_site_Å": 0.02, "largest_move_of_a_host_atom_Å": 0.22, "the_cell's_moment_μB": 0, "highest_filled_orbital": {"eV": 0.76, "percent_on_the_guest": 51}, "lowest_empty_orbital": {"eV": 2.64, "percent_on_the_guest": 6}}}}}, "structure": {"host": {"relaxed_in": "r²SCAN", "relaxed_by": "our DFT code", "cell": {"a": 4.536}, "sites": [["B", "4a", 0, 0, 0], ["P", "4c", 0.25, 0.25, 0.25]], "starting_structure": "a measured one from the Crystallography Open Database"}, "defect_in_r²SCAN": {"supercell_vectors_Å": [[-6.804, 0.0, 6.804], [0.0, 6.804, 6.804], [-6.804, 6.804, 0.0]], "the_16_nearest_atoms_from_the_guest_by_charge_Å": {"+1": [["P", 1.36, 1.35, 1.13], ["P", -1.36, -1.35, 1.13], ["P", 1.23, -1.22, -1.48], ["P", -1.23, 1.22, -1.48], ["B", -2.31, 0.02, 2.1], ["B", 2.31, -0.03, 2.1], ["B", -0.02, 2.31, 2.1], ["B", 0.02, -2.32, 2.1], ["B", -2.29, 2.29, -0.21], ["B", 2.29, -2.29, -0.21], ["B", -2.3, -2.3, -0.25], ["B", 2.3, 2.3, -0.25], ["B", 0.01, 2.28, -2.5], ["B", -0.01, -2.28, -2.5], ["B", -2.28, -0.02, -2.5], ["B", 2.29, 0.02, -2.5]], "0": [["P", 1.32, 1.31, 1.17], ["P", -1.32, -1.31, 1.17], ["P", 1.23, -1.24, -1.41], ["P", -1.23, 1.24, -1.41], ["B", -0.01, 2.3, 2.18], ["B", 0.01, -2.29, 2.18], ["B", -2.31, 0.01, 2.18], ["B", 2.31, -0.01, 2.18], ["B", -2.29, 2.29, -0.14], ["B", 2.29, -2.29, -0.14], ["B", -2.29, -2.29, -0.16], ["B", 2.29, 2.3, -0.16], ["B", -2.28, 0.0, -2.43], ["B", 2.28, 0.0, -2.43], ["B", 0.0, -2.29, -2.43], ["B", 0.0, 2.29, -2.43]], "-1": [["P", 1.26, 1.26, 1.27], ["P", -1.26, -1.26, 1.27], ["P", 1.27, -1.28, -1.28], ["P", -1.27, 1.28, -1.28], ["B", -2.29, -2.29, -0.01], ["B", 2.29, 2.29, -0.01], ["B", 2.29, -0.01, -2.29], ["B", -2.29, 0.01, 2.3], ["B", -2.29, 0.01, -2.29], ["B", -0.01, 2.29, 2.29], ["B", 2.29, -0.01, 2.3], ["B", 0.0, -2.3, 2.3], ["B", 0.01, -2.3, -2.3], ["B", -0.01, 2.3, -2.3], ["B", 2.3, -2.31, -0.02], ["B", -2.31, 2.31, -0.02]]}}}, "notes": {"on all the methods": ["Charges from +3 to −1 were calculated, in a supercell of 54 atoms whose images lie 9.6 Å apart. There, at one mean-value k-point, away from Γ, VASP relaxed 64 defect structures with PBEsol, and then, with r²SCAN, the best at each charge that the defect held. A relaxation stops, often at its first step in the second functional, once it is predicted to gain under 4 meV more in the first or 8 meV in the second (16 after its first step), and that gain is counted. One that runs out of steps may have up to 50 meV left. The size correction (after Kumagai and Oba) uses a static permittivity of 8.8. Of the structures in PBEsol, 36 began from random distortions, at charges of +1, 0 and −1. Where PBEsol left other forms near the best there, the lowest few were relaxed in r²SCAN too. Last, five in PBEsol began from the best structure of a nearby charge. That stage found no clearly lower state that is counted.", "Only the nearest neighbours are listed, so longer bonds may be left out.", "Every value leaves out spin–orbit coupling, which in r²SCAN hardly changes the host's gap.", "The host was relaxed with its symmetry kept. On a coarser k-mesh that both codes took, VASP's gap with the supercell's PAW files differs from our DFT code's in HSE06 by −0.009 eV (−0.5%), and in DD-RSH-CAM by +0.012 eV (+0.6%).", "DD-RSH-CAM's share of exact exchange comes from the electronic permittivity in r²SCAN, and wasn't made self-consistent. Fitted to the screening in the random-phase approximation on r²SCAN's bands, its inverse range is 1.42 Å⁻¹.", "The search can still miss a lower structure. In 91 settled defects of a random sample, twelve further random starting structures at each charge that they held lowered the least energy at some Fermi level by over 0.1 eV in 11, in r²SCAN's first supercell. The median of those falls was 0.4 eV (17% of the gap), and the largest 1.9 eV. Counting unstable charges too, 27 of 424 states fell by over 0.1 eV. This record's values include no such further random structures.", "To scale any error here, 0.1 eV is 5.1% of this crystal's gap in HSE06. The tests and other runs of ours that the methods' notes cite mostly used earlier builds of the programs."], "on r²SCAN": ["Aligned by the mean electrostatic potential, HSE06's valence-band top lies 0.38 eV below r²SCAN's, and its conduction-band bottom 0.14 eV above r²SCAN's, whose gap is 1.44 eV with the supercell's settings. Unless it is said below, a deep level stays put while those edges move, so its depth changes by that edge's shift.", "With r²SCAN, VASP also relaxed the states that are stable or nearly so in a larger supercell, of 128 atoms whose images lie 12.8 Å apart, and corrected them likewise. That changed their energies by −0.09 eV at +1, −0.19 eV at 0 and −0.43 eV at −1. In that cell they and the perfect crystal were last relaxed with four k-points in place of one, which by itself changed their energies by up to 0.09 eV. The results include those changes, while the structures and the relaxation that follows a capture are the first cell's. Any other charge takes the change of the nearest one that was repeated. Counting from the valence-band top, the first cell alone gave (+1/0) at 0.95 eV; (0/−1) at 1.69 eV. A still larger cell might move (+1/0), (0/−1) and the formation energy by up to as much again, either way.", "At a charge of +1, with two unpaired electrons and 80% of the atoms' spin on one Mo, it has 4 P at 2.22 to 2.28 Å, where B had 4 P at 1.96 Å. At a charge of 0, with one unpaired electron and 79% of the atoms' spin on one Mo, it has 4 P at 2.20 to 2.24 Å, where B had 4 P at 1.96 Å. At a charge of −1, it has 4 P at 2.20 Å, where B had 4 P at 1.96 Å.", "The atoms then move, by 0.9 amu^½ Å in mass-weighted distance, and give 0.13 eV to phonons, so the emission peaks at 0.98 eV. By the forces that set off that motion, the phonons' mean energy is 66 meV, and so the Huang–Rhys factor is 2.0. That makes the band 0.22 eV wide at half its height in the cold, and 0.24 eV at 300 K. The two states' parabolas cross 1.8 eV up, which is the classical barrier to capture without light. Any error in HSE06's gap passes into these energies. Stiff modes rule the phonons' mean energy, so the Huang–Rhys factor is a lower bound. This isn't the light of a transition within Mo's own d or f shells, which wasn't calculated. In our tests of an earlier version of this method in GaN, emission peaks were 0.15 to 0.9 eV too low, or 4 to 26% of its gap.", "Where Mo has a partly filled d or f shell, its levels are less sure, since r²SCAN misplaces such a shell.", "With the Fermi level at the valence-band top, the formation energy is 5.79 eV at a charge of +3. By these runs that charge is never stable, and in a larger cell the defect may not keep it.", "The supercell's shape and volume were held, and the strain around this Mo reaches its images, so the formation energies may be too high or too low.", "The chemical potentials rest on energies at 0 K in r²SCAN, by our DFT code, of the elements, the host and any competing phases, each relaxed within its symmetry and searched for lower magnetic states in small cells. Those phases were picked from lists of known and predicted crystals by earlier calculations and learned potentials' estimates, so one may have been missed. Unmeasured cells that seem to be only the host with a little of the guest weren't counted.", "The formation energy depends only on the difference between the two chemical potentials, and other pairs may give the same."], "on HSE06": ["Our DFT code then relaxed the perfect cell and five of the defect's structures in HSE06, on the same lattice. The perfect cell's atoms hardly moved. The valence-band top is the perfect cell's highest level, moved by HSE06's step from its k-point to the true top, and the gap of 2.0 eV is HSE06's by our DFT code.", "At each structure's end our DFT code searched for a lower electronic state, with the net spin free. The atoms were held in that search, so it can miss a state that is lower only once they have moved. For the states that count it found none more than 0.03 eV lower.", "With r²SCAN, VASP also relaxed the states that are stable or nearly so in a larger supercell, of 128 atoms whose images lie 12.8 Å apart, and corrected them likewise. That changed their energies by −0.09 eV at +1, −0.19 eV at 0 and −0.43 eV at −1. In that cell they and the perfect crystal were last relaxed with four k-points in place of one, which by itself changed their energies by up to 0.09 eV. HSE06 wasn't run in that cell, and its energies at those charges are given the same changes. A still larger cell might move a level by up to as much again, either way. Any other charge takes the change of the nearest one that was repeated.", "Counting from the valence-band top, the study from r²SCAN's energies, in the same gap, has (+1/0) at 0.84 eV; (0/−1) at 1.45 eV.", "At a charge of +1, with two unpaired electrons and 74% of the atoms' spin on one Mo, it has 4 P at 2.22 to 2.28 Å, where B had 4 P at 1.96 Å. At a charge of 0, with one unpaired electron and 71% of the atoms' spin on one Mo, it has 4 P at 2.20 to 2.24 Å, where B had 4 P at 1.96 Å. At a charge of −1, it has 4 P at 2.17 to 2.21 Å, where B had 4 P at 1.96 Å.", "The defect's own relaxation in HSE06 gained 0.01 eV at +3, 0.01 eV at +2, 0.00 eV at +1, 0.00 eV at 0 and 0.00 eV at −1.", "By the forces that set off that motion, the phonons' mean energy is 67 meV, and so the Huang–Rhys factor is 1.8. That makes the band 0.21 eV wide at half its height in the cold, and 0.23 eV at 300 K. The two states' parabolas cross 2.5 eV up, which is the classical barrier to capture without light. Any error in HSE06's gap passes into these energies. Stiff modes rule the phonons' mean energy, so the Huang–Rhys factor is a lower bound. This isn't the light of a transition within Mo's own d or f shells, which wasn't calculated. This hybrid's light, as it's calculated here, wasn't checked against measurement.", "Where Mo has a partly filled d or f shell, its levels are less sure, since its starting structures and spins come from semilocal functionals, and a hybrid too can misplace such a shell."], "on DD-RSH-CAM": ["Our DFT code then relaxed the perfect cell and five of the defect's structures in DD-RSH-CAM, on the same lattice. The perfect cell's atoms hardly moved. The valence-band top is the perfect cell's highest level, moved by DD-RSH-CAM's step from its k-point to the true top, and the gap of 2.0 eV is DD-RSH-CAM's by our DFT code. DD-RSH-CAM's share of exact exchange falls from 100% at short range to 11% at long range, which is the inverse of the crystal's electronic permittivity, and is half way between at 0.3 Å.", "At each structure's end our DFT code searched for a lower electronic state, with the net spin free. The atoms were held in that search, so it can miss a state that is lower only once they have moved. For the states that count it found none more than 0.03 eV lower.", "With r²SCAN, VASP also relaxed the states that are stable or nearly so in a larger supercell, of 128 atoms whose images lie 12.8 Å apart, and corrected them likewise. That changed their energies by −0.09 eV at +1, −0.19 eV at 0 and −0.43 eV at −1. In that cell they and the perfect crystal were last relaxed with four k-points in place of one, which by itself changed their energies by up to 0.09 eV. DD-RSH-CAM wasn't run in that cell, and its energies at those charges are given the same changes. A still larger cell might move a level by up to as much again, either way. Any other charge takes the change of the nearest one that was repeated.", "Counting from the valence-band top, the study from r²SCAN's energies, in HSE06's gap of 2.0 eV, has (+1/0) at 0.84 eV; (0/−1) at 1.45 eV.", "At a charge of +1, with two unpaired electrons and 75% of the atoms' spin on one Mo, it has 4 P at 2.22 to 2.28 Å, where B had 4 P at 1.96 Å. At a charge of 0, with one unpaired electron and 72% of the atoms' spin on one Mo, it has 4 P at 2.20 to 2.24 Å, where B had 4 P at 1.96 Å. At a charge of −1, it has 4 P at 2.17 to 2.20 Å, where B had 4 P at 1.96 Å.", "The defect's own relaxation in DD-RSH-CAM gained 0.01 eV at +3, 0.02 eV at +2, 0.00 eV at +1, 0.00 eV at 0 and 0.00 eV at −1.", "By the forces that set off that motion, the phonons' mean energy is 66 meV, and so the Huang–Rhys factor is 1.8. That makes the band 0.21 eV wide at half its height in the cold, and 0.23 eV at 300 K. The two states' parabolas cross 2.2 eV up, which is the classical barrier to capture without light. Any error in DD-RSH-CAM's gap passes into these energies. Stiff modes rule the phonons' mean energy, so the Huang–Rhys factor is a lower bound. This isn't the light of a transition within Mo's own d or f shells, which wasn't calculated. This hybrid's light, as it's calculated here, wasn't checked against measurement.", "Where Mo has a partly filled d or f shell, its levels are less sure, since its starting structures and spins come from semilocal functionals, and a hybrid too can misplace such a shell."]}, "run_times": ["HSE06 single point, with a search for lower states, in our DFT code, 2 runs (54 atoms): 39 to 211 s each on 8 vCPUs (AMD EPYC, Intel Xeon).", "HSE06 relaxation, with a search for lower states, in our DFT code, 6 runs (54 atoms): 28 to 156 s each on 8 vCPUs (AMD EPYC, Intel Xeon).", "HSE06 band edges of the host in our DFT code (2 atoms): 4 s on 16 vCPUs (AMD EPYC).", "DD-RSH-CAM single point, with a search for lower states, in our DFT code, 2 runs (54 atoms): 41 to 103 s each on 8 vCPUs (AMD EPYC).", "DD-RSH-CAM relaxation, with a search for lower states, in our DFT code, 6 runs (54 atoms): 19 to 113 s each on 8 vCPUs (AMD EPYC, Intel Xeon).", "DD-RSH-CAM band edges of the host in our DFT code (2 atoms): 5 s on 16 vCPUs (AMD EPYC).", "HSE06 single point of a reference in our DFT code, 2 runs (1 to 12 atoms): 11 to 18 s each on 8 vCPUs (AMD EPYC).", "r²SCAN single point, with a search for lower states, in our DFT code, 4 runs (54 atoms): 26 to 101 s each on 8 vCPUs (AMD EPYC, Intel Xeon).", "r²SCAN single point of a reference in our DFT code, 2 runs (1 to 12 atoms): 4 s each on 8 vCPUs (AMD EPYC).", "G₀W₀ of the host in our DFT code (2 atoms): 14 s on 16 vCPUs (Intel Xeon).", "G₀W₀ of a doped supercell in our DFT code (54 atoms): 23 s on 16 vCPUs (Intel Xeon)."]}